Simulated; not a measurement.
{"formula": "Sc2FeGa8", "space_group": "P4/mmm", "property": "magnetocrystalline anisotropy and orbital moments", "method": {"name": "r²SCAN with spin–orbit coupling, in the projected form, by second variation, summed by tetrahedra", "program": "dft", "known_error": "On 20 ferromagnetic metals in our tests, given their measured structures and orders, it had the measured easy direction for 16 and the anisotropy constant within a factor of two for 10, but another order can reverse its sign. r²SCAN has no unique form for spins that can tilt. On 60 random magnets with small cells, in the DFT code but with smearing, older PAW data and coarser k-meshes, the spin–orbit part in its multicollinear form, which we trust less, differed from the projected form's by a median of 21%, and had the other sign for 6. In the projected form, second variation came within 10% of self-consistent runs for 56 of the 58 of those that had both."}, "notes": ["In the calculated order, spins are opposed in all of the Fe–Fe pairs at 4.09 Å and in none at 5.79 Å. The real crystal's pattern can be another.", "The anisotropy is for 0 K, and includes the dipolar energy. We haven't tested the orbital moments against measurements.", "The remaining notes are on the crystal's structure and ground state.", "r²SCAN puts the magnetic metals Cr, Fe and Co too low in energy beside many of their compounds, so one that has been made can seem unstable, most of all where that element is among its competing phases.", "r²SCAN can give a metal moments that are too large, or that the real one lacks, and can choose the wrong order."], "values": {"anisotropy_constant_MJ_per_m3": -0.17, "anisotropy_energy_meV_per_magnetic_atom": -0.19, "easy_plane_at_right_angles_to": "c", "direction_is_clear_of_the_k_point_error": true, "orbital_moments_μB": {"spins along c": {"Fe": 0.049}, "spins along a": {"Fe": 0.06}}}, "structure": {"cell": {"a": 4.093, "c": 10.766}, "sites": [["Sc", "2g", 0, 0, 0.3111], ["Fe", "1a", 0, 0, 0], ["Ga", "2e", 0, 0.5, 0.5], ["Ga", "2h", 0.5, 0.5, 0.3085], ["Ga", "4i", 0, 0.5, 0.1232]], "relaxed_in": "r²SCAN", "starting_structure": "a calculated one, made by putting other elements into a structure from the Materials Project or the Crystallography Open Database and relaxing it with the learned potential PET-OMat"}, "ground_state": {"method": "r²SCAN", "program": "dft", "energy_above_hull_meV_per_atom": 3, "magnetic_order": "antiferromagnetic"}, "notes_on_the_results": {"notes": ["Spin–orbit coupling is added to the collinear state by second variation. In r²SCAN the spin moments within atomic spheres are Fe ±1.85 μB.", "The spins lie in the plane at right angles to c. Along c they cost 0.191 meV per magnetic atom more, so K = −0.170 MJ/m³, to within about 0.009 from the k-points and how they are summed.", "In meV per magnetic atom, the energy along a less that along c is made of −0.210 from spin–orbit coupling in second variation with smearing, +0.013 from removing the smearing and +0.006 from the dipolar fields between the atoms (without a sample's shape). Half the change in each element's spin–orbit energy is Sc −0.008, Fe −0.131, Ga −0.071. That splits what two elements cause together equally between them, and would add up to the first part if second order were exact.", "Orbital moments are means over a site's atoms, projected on orthogonalised (Löwdin) atomic orbitals, in second variation, and positive where parallel to the atom's spin.", "The dipolar part is summed over the spin density of the run without spin–orbit coupling. It leaves out each atom's field on itself, taking an atom to be all the points that lie nearest to it. With touching spheres as the atoms, it would be +0.007 meV per magnetic atom, in place of +0.006.", "In its projected form, r²SCAN sees the spin density only along the direction that is being tested, so a tilt of the spins away from that direction has no exchange field.", "The finest k-mesh has 1,176 points. The directions' energies are summed on it by tetrahedra, which have no smearing but converge more slowly with the k-mesh. The density, the spin and orbital moments and the elements' shares have a Gaussian smearing of 0.1 eV. The PAW data and the cutoff, of 561 eV, are the defaults of the DFT code."]}, "run_times": {"this_property": ["r²SCAN single point (22 atoms, 147 k-points, spin-polarised): 20 s on 8 vCPUs (Intel Xeon).", "NumPy and SciPy, dipolar sum over the spin density: 7 s on 8 vCPUs (Intel Xeon).", "r²SCAN single point with force-theorem magnetic anisotropy, continued from the converged state (22 atoms, 147 k-points, 1,176-point k-mesh for the non-self-consistent bands, spin-polarised): 4.3 min on 8 vCPUs (Intel Xeon).", "Together these used 38 vCPU-minutes."]}}